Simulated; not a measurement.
{"formula": "Pd7Ge", "space_group": "Fm-3m", "property": "phonon-limited electrical resistivity", "method": {"name": "An attempt at harmonic phonons and their coupling to the electrons by linear response in r²SCAN, without spin–orbit coupling", "program": "dft", "known_error": "In our tests, several metals that have been made had an imaginary phonon in PBEsol, and of the 48 that didn't, three had one in r²SCAN."}, "values": {"resistivity_300K_microohm_cm": null}, "structure": {"cell": {"a": 7.801}, "sites": [["Pd", "4a", 0, 0, 0], ["Pd", "24d", 0, 0.25, 0.25], ["Ge", "4b", 0.5, 0.5, 0.5]], "relaxed_in": "r²SCAN", "starting_structure": "a calculated one from the Alexandria database"}, "ground_state": {"method": "r²SCAN", "program": "dft", "energy_above_hull_meV_per_atom": 48, "magnetic_order": "none"}, "notes_on_the_results": {"notes": ["No value is given. In r²SCAN it has an imaginary harmonic phonon, of 4.5i meV at Γ. The crystal may distort, or be held by its atoms' own motion, or the functional may be wrong. A mode this small can also come from too few k-points. Over the three modes of that frequency, Pd has 100% of the atoms' mean square displacement. Of the mean square motion between Pd and its nearest neighbours (Pd and Ge), 13% is along the bonds and the rest across them."]}, "run_times": {"this_property": ["r²SCAN single point, 2 runs (8 atoms): 3 s (4×4×4 k-mesh) and 4 s (9×9×9 k-mesh) on 4 vCPUs.", "r²SCAN relaxation (8 atoms, 7×7×7 k-mesh, 2 steps): 10 s on 4 vCPUs (Intel Xeon Platinum 8488C).", "r²SCAN DFPT electron–phonon coupling with its ground state, Boltzmann resistivity and Eliashberg equations, stopped early after an imaginary phonon (8 atoms, 6×6×6 k-mesh, 2×2×2 q-mesh): 58 s on 16 vCPUs (AMD EPYC).", "Together these used 17 vCPU-minutes."]}}